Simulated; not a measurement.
{"formula": "Ba2CuAu2", "space_group": "C2/m", "property": "electric field gradients and quadrupole couplings", "method": {"name": "r²SCAN", "program": "dft", "known_error": "These runs use's own PAW data, which differ from the ground state's."}, "notes": ["The gradients are for atoms at rest. Vzz is the tensor's principal value of largest size. A coupling is the size of eQVzz/h, for the isotope's tabulated quadrupole moment Q (Stone, IAEA, INDC(NDS)-0833, 2021). A site's number counts its element's sites in the structure's order.", "Spin–orbit coupling is left out, which can move the gradients at and beside Au. In our tests it moved some heavy elements' by next to nothing, and Bi's in Bi₂Se₃ by over half."], "caution": "Some of these results are doubtful; see the notes after them.", "structure": {"cell": {"a": 11.938, "b": 4.544, "c": 12.114, "beta": 115.93}, "sites": [["Ba", "4i", 0.0881, 0, 0.3959], ["Ba", "4i", 0.3072, 0, 0.8633], ["Cu", "4i", 0.4237, 0, 0.1824], ["Au", "4i", 0.0472, 0, 0.9083], ["Au", "4i", 0.3674, 0, 0.3706]], "relaxed_in": "r²SCAN", "starting_structure": "a calculated one from the Alexandria database"}, "values": {"sites": {"Ba1": {"Vzz_1e21_V_per_m2": 3.65, "asymmetry": 0.94, "isotope": "137Ba", "quadrupole_coupling_size_MHz": 20.9, "highest_NQR_line_MHz": 11.9}, "Ba2": {"Vzz_1e21_V_per_m2": -4.47, "asymmetry": 0.53, "isotope": "137Ba", "quadrupole_coupling_size_MHz": 25.5, "highest_NQR_line_MHz": 13.3}, "Cu": {"Vzz_1e21_V_per_m2": 5.35, "asymmetry": 0.14, "isotope": "63Cu", "quadrupole_coupling_size_MHz": 28.5, "highest_NQR_line_MHz": 14.3}, "Au1": {"Vzz_1e21_V_per_m2": 26.1, "asymmetry": 0.17, "Vzz_axis": "at 87° to its shortest bond (to Cu)", "isotope": "197Au", "quadrupole_coupling_size_MHz": 346, "highest_NQR_line_MHz": 174}, "Au2": {"Vzz_1e21_V_per_m2": -17.4, "asymmetry": 0.44, "Vzz_axis": "towards a neighbouring Cu", "isotope": "197Au", "quadrupole_coupling_size_MHz": 230, "highest_NQR_line_MHz": 119}}}, "ground_state": {"method": "r²SCAN", "program": "dft", "energy_above_hull_meV_per_atom": 46, "magnetic_order": "none"}, "notes_on_the_results": {"notes": ["By Löwdin's projections in the DFT code, Au1's d orbitals hold 9.73 electrons, and dxy + dx²−y² − (dxz + dyz)/2 − dz² is 0.00, with z along the axis of Vzz; Au2's d orbitals hold 9.73 electrons, and dxy + dx²−y² − (dxz + dyz)/2 − dz² is +0.01, with z along the axis of Vzz. These counts move charge from anions to cations, so they compare only between sites with like neighbours, and to about 0.03 electron. A positive imbalance makes Vzz more positive, but uneven p orbitals, which aren't counted, often outweigh it.", "The gradient at Au1 and Au2 is less sure than the known error says. Those of linear gold(I) were 11 to 38% too small, and those of square-planar gold(III) up to 1.9 mm/s off, most of all where the measured one is near zero.", "At Ba1, Ba2 and Cu, a coarser mesh of k-points may change the gradient by up to a quarter, or by 0.04 × 10²¹ V/m² where it is small.", "Where the asymmetry is near 1, Vzz's sign and axis say little."]}, "run_times": {"this_property": ["r²SCAN single point with electric field gradients (10 atoms, 1,512 k-points): 62 s on 16 vCPUs (Intel Xeon).", "r²SCAN single point with electric field gradients on a coarser k-mesh as a check (10 atoms, 675 k-points): 2.4 min on 4 vCPUs (Intel Xeon).", "r²SCAN single point (10 atoms, 384 k-points): 29 s on 16 vCPUs (AMD EPYC).", "Together these used 34 vCPU-minutes."]}}